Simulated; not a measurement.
{"formula": "C14H17N3S", "space_group": "P-1", "property": "orbital make-up of the electronic states", "method": {"name": "r²SCAN+rVV10, with Löwdin's projections of the states", "program": "our DFT code", "known_error": "In our tests on 61 crystals, our DFT code and VASP agreed within 0.05 eV on a centre and 1 point on a share nine times in ten, but another choice of orbitals often changes a share by 10 to 60% of itself, and typically moves a centre by 0.1 eV, or by 0.3 for an early metal's d and 0.7 for a metal's p."}, "notes": ["Our DFT code projects the states on free atoms' orbitals, made orthogonal by Löwdin's method, and our own script averages over energy, so counts and shares are approximate.", "A shell's centre is the mean energy of the middle 80% of its filled states, over all its element's atoms, and its marks are the means around their 10% and 90% points. Its count includes its share of the bonds, so a formally empty shell has one too.", "Energies are from the valence-band top, and states are counted down to −12 eV. A shell may have gaps between its marks, so its centre is a mean and needn't be a level. Weight in a distant band can pull a mark far out, and the centre too.", "The shares of the highest filled and the lowest empty state are means over any states that are degenerate with them. Those within 0.3 eV can differ, since a flatter band nearby can outweigh that state.", "The rest of the states lies in shells that aren't named, such as most elements' outer s, or in no orbital, as between the atoms."], "caution": "Some of these results are doubtful; see the notes after them.", "values": {"filled_shells": {"C 2p": {"electrons_per_atom": 2.8, "centre_eV": -5.46, "lower_mark_eV": -9.6, "upper_mark_eV": -2.2}, "H 1s": {"electrons_per_atom": 0.7, "centre_eV": -6.06, "lower_mark_eV": -10.6, "upper_mark_eV": -3.5}, "N 2p": {"electrons_per_atom": 3.6, "centre_eV": -5.29, "lower_mark_eV": -9.8, "upper_mark_eV": -1.1}, "S 3p": {"electrons_per_atom": 4.4, "centre_eV": -1.57, "lower_mark_eV": -5.0, "upper_mark_eV": -0.4}}, "shares_within_0.3_eV_of_the_valence_band_top_percent": {"C 2p": 53, "N 2p": 31, "S 3p": 11, "H 1s": 3, "the rest": 2}, "shares_within_0.3_eV_of_the_conduction_band_bottom_percent": {"C 2p": 73, "N 2p": 18, "S 3p": 5, "H 1s": 1, "the rest": 3}, "shares_of_the_highest_filled_state_percent": {"C 2p": 50, "N 2p": 26, "S 3p": 20, "H 1s": 2, "the rest": 2}, "shares_of_the_lowest_empty_state_percent": {"C 2p": 73, "N 2p": 16, "S 3p": 7, "H 1s": 1, "the rest": 4}}, "structure": {"cell": {"a": 8.587, "b": 8.328, "c": 10.686, "alpha": 85.18, "beta": 69.2, "gamma": 65.82}, "sites": [["C", "2i", 0.0057, 0.0091, 0.3106], ["C", "2i", 0.0309, 0.1744, 0.1105], ["C", "2i", 0.0621, 0.8401, 0.7566], ["C", "2i", 0.1069, 0.5305, 0.1741], ["C", "2i", 0.1968, 0.0536, 0.0187], ["C", "2i", 0.2311, 0.6975, 0.6732], ["C", "2i", 0.224, 0.23, 0.3969], ["C", "2i", 0.2354, 0.4759, 0.2525], ["C", "2i", 0.277, 0.1115, 0.8933], ["C", "2i", 0.2933, 0.8766, 0.0424], ["C", "2i", 0.2971, 0.2446, 0.504], ["C", "2i", 0.4381, 1.0034, 0.7991], ["C", "2i", 0.4525, 0.7666, 0.9491], ["C", "2i", 0.4689, 0.1752, 0.1771], ["H", "2i", -0.0103, 0.4976, 0.224], ["H", "2i", 0.0341, 0.6989, 0.9264], ["H", "2i", 0.0557, 0.6732, 0.1672], ["H", "2i", 0.0779, 0.3131, 0.4273], ["H", "2i", 0.1629, 0.5423, 0.3531], ["H", "2i", 0.176, 0.4674, 0.0723], ["H", "2i", 0.1959, 0.806, 0.499], ["H", "2i", 0.2106, 0.2471, 0.8715], ["H", "2i", 0.242, 0.8242, 0.1364], ["H", "2i", 0.2277, 0.2017, 0.5986], ["H", "2i", 0.2388, 0.0958, 0.3829], ["H", "2i", 0.2761, 0.3805, 0.5217], ["H", "2i", 0.3471, 0.5176, 0.2065], ["H", "2i", 0.3988, 0.6256, 0.4754], ["H", "2i", 0.4435, 0.1634, 0.4733], ["H", "2i", 0.4918, 0.0562, 0.7056], ["H", "2i", 0.5208, 0.6335, 0.9736], ["N", "2i", 0.0564, 0.8882, 0.3709], ["N", "2i", 0.2822, 0.7165, 0.5412], ["N", "2i", 0.3124, 0.2866, 0.2686], ["S", "2i", 0.3538, 0.5201, 0.7373]], "relaxed_in": "r²SCAN+rVV10", "starting_structure": "a measured one from the Crystallography Open Database"}, "ground_state": {"method": "r²SCAN+rVV10", "program": "our DFT code", "energy_above_hull_meV_per_atom": 174, "magnetic_order": "none"}, "notes_on_the_results": {"notes": ["What a shell has below the lowest energy that is counted, as in the 2s bands of N, O and F, is left out, so its count can be short. That limit may run through a band here, so the marks and centres of H 1s may depend on it.", "The remaining notes are on the crystal's structure and ground state.", "Its volume ends 8% smaller and its cell's b ends 6% shorter than in the measured structure from which it began. The calculation leaves out thermal and zero-point expansion.", "In our tests on crystals of molecules, so narrow a gap in r²SCAN+rVV10 was typically 25 to 40% narrower than HSE06's, which may itself be too narrow."]}, "run_times": {"this_property": ["Our DFT code, r²SCAN+rVV10 single point with density of states (70 atoms, 48 k-points, 384-point k-mesh for the density of states): 6.7 min on 16 vCPUs (Intel Xeon)."]}}